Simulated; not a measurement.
{"formula": "C4H5N", "space_group": "Pnma", "property": "spin–orbit splittings at the band edges", "method": {"name": "r²SCAN with spin–orbit coupling", "program": "dft", "known_error": "In our tests on 11 semiconductors with no atom heavier than tellurium, r²SCAN's split-off energies were typically 5% under the measured ones (in Carrier and Wei, arXiv:cond-mat/0403409), while its gaps are usually too narrow, and its spin splittings have had only one test against measurement (Sakano et al., arXiv:1205.3005)."}, "notes": ["The bands, and so the gap, were made self-consistent with spin–orbit coupling, with no atom moved.", "The crystal has an inversion, which with time reversal keeps every level twofold, so no band's spins are split.", "Coordinates of k are in the reciprocal axes of the conventional cell.", "The remaining notes are on the crystal's structure and ground state.", "In a crystal of molecules, the gap in r²SCAN+rVV10 was typically 35 to 45% narrower than by G₀W₀ in our tests."], "structure": {"cell": {"a": 7.162, "b": 10.052, "c": 4.933}, "sites": [["C", "8d", 0.0805, 0.1793, 0.15], ["C", "8d", 0.1804, 0.1388, 0.9252], ["H", "4c", 0.32, 0.25, 0.6229], ["H", "8d", 0.0153, 0.1158, 0.2986], ["H", "8d", 0.2141, 0.0408, 0.8506], ["N", "4c", 0.2406, 0.25, 0.7931]], "relaxed_in": "r²SCAN+rVV10", "starting_structure": "a measured one from the Crystallography Open Database"}, "values": {"r²SCAN_gap_without_the_coupling_eV": 4.44, "r²SCAN_gap_with_the_coupling_eV": 4.44, "valence_top_at": "near k = (0, 0.33, 0)", "conduction_bottom_at": "Γ", "valence_spin_splitting_meV": 0, "valence_spin_splitting_coefficient_α_eV_Å": 0, "conduction_spin_splitting_meV": 0, "conduction_spin_splitting_coefficient_α_eV_Å": 0}, "ground_state": {"method": "r²SCAN+rVV10", "program": "dft", "energy_above_hull_meV_per_atom": 179, "magnetic_order": "none"}, "notes_on_the_results": {"notes": ["Without the coupling, neither edge is a threefold level that lies clear of the other bands, so no split-off energy is given.", "The remaining notes are on the crystal's structure and ground state.", "Its volume ends 7% smaller than in the measured structure from which it began. The calculation leaves out thermal and zero-point expansion."]}, "run_times": {"this_property": ["r²SCAN single point (40 atoms, 36 k-points): 16 s on 4 vCPUs (Intel Xeon Platinum 8259CL).", "r²SCAN single point (40 atoms, 108 k-points): 11 s on 16 vCPUs (Intel Xeon).", "r²SCAN single point with band energies, 2 runs (40 atoms, 36 k-points): 8 s (bands at 16 k-points) and 13 s (bands at 55 k-points) on 16 vCPUs (Intel Xeon).", "r²SCAN+SOC single point with band energies (40 atoms, 36 k-points, with a search for the band edges over many further k-points): 7 s on 16 vCPUs (AMD EPYC).", "Together these used 11 vCPU-minutes."]}}